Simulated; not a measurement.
{"step": "O2* → 2 O*", "covered_by": "O*, 10 in the cell, or 9.1 a nm²", "face": "Ir(211)", "about": "Part of a network of reactions for the thermal atomic layer deposition of Ir on itself. The slab was cut from the crystal at rev-vdW-DF2's lattice (a = 3.859 Å), and is 8.5 Å thick, with its lowest 50% of atoms held. It has (111) terraces three atoms wide, between (100) steps. In rev-vdW-DF2's tests of this slab with Cl, CO and an adatom, a finer k-mesh than the energies' moved an energy of adsorption by up to 0.008 eV (0.4%), a wider cell (where the site was the same) by 0.009 eV (0.5%), and more held layers by 0.02 eV (1.2%), where the percentages are of those energies' mean size.", "method": "Plane-wave PAW DFT in our DFT code. rev-vdW-DF2 made the structures and vibrations, from starts that learned potentials proposed, and r²SCAN+rVV10, optB88-vdW and RPBE are single points on those structures. optB88-vdW is close kin to rev-vdW-DF2, so their agreement shows little. RPBE has no dispersion, so it binds large fragments too weakly, to the slab and to each other. A star marks what is adsorbed. Energies are electronic, with no zero-point energy unless they say so. PET-MAD ran with D3 dispersion. The slab is Ir72, with its lowest 36 atoms held, in a cell of 1.09 nm² by 22.5 Å, with a dipole correction. Its k-mesh is 2×2 shifted for structures and 3×3 shifted for energies, which are extrapolated from a Gaussian smearing of 0.2 eV. Each energy had a search for lower electronic states. rev-vdW-DF2's also tested for a magnet, and the other methods have spin only where it found one. In a bond or a structure the slab's atoms are marked (s) and the layer's (l), and z is from the slab's highest atom under the layer alone. Atoms count as bonded within 1.22 times the sum of their covalent radii plus 0.1 Å, and hollows of different stacking aren't told apart. Wavenumbers are with the slab held still, so by the reduced mass the stretch of a bond to one of its atoms is too low, by up to about half where that atom is much the lighter. The layer is held still too, so the stretch of a heavy atom's bond to one of its light atoms can be several times too low. The layer's copies are spectators, and whatever the equation names is added to them. Every structure has that same count, which stay whole on the slab but are arranged anew, and its energy is taken against the layer alone, as its own search arranged it, which needn't be the lowest way. What is added can squeeze the spectators into the rest of a small cell, which can cost more than on a wide face at this coverage. Only a metal atom that is added, bare or in a complex, may bond to spectators, and not if one of its ligands is their like. Any other bond to one counts as another species, and so as another step. Whether such a layer would form, or last at a process's temperature, isn't tested here. Each reactant and product is at its lowest found, in a cell of its own with the whole layer. But O2* was sought by landing the free molecule, so a lower form may lie behind a barrier. A path may pass through such a form, and the values still count from the given one.", "the_layer_alone_in_rev-vdW-DF2": {"copies_by_their_bonds": {"O to 2 Ir": 6, "O to 3 Ir": 4}}, "search": "The learned potential PET-MAD began 18 scans and 40 guesses with the bonds half made, tried tops in 112 further arrangements of the spectators, and refined the lowest. DFT tried 3 of its lowest paths, and a lower one may exist. Moves between sites, of the spectators too, are taken to be faster than the step.", "known_errors": ["Against 15 barriers of small molecules on Ru, Rh, Ir and NiAl, derived from measurements (three are those of functionals that match molecular beams, one of them RPBE), the mean absolute error was 0.41 eV (46% of the mean size) in rev-vdW-DF2, 0.50 (55%) in r²SCAN+rVV10, 0.35 (39%) in optB88-vdW and 0.16 (18%) in RPBE. On average rev-vdW-DF2 put the 7 from the gas 0.56 eV (77%) too low, the 5 splittings on the surface 0.29 eV (31%) too low and the 3 recombinations 0.28 eV (22%) too high. In rev-vdW-DF2, 29 differences between them of over 0.2 eV (0.87 on average) were 58% off, and 86% had the right sign. So rev-vdW-DF2 missed our pass mark (0.2 eV and 25%, with differences under 50% off and 85% right in sign). RPBE met it. Trends between faces are barely tested. No measured case had a halogen, a precursor or a large ligand, or was on Mo or a silicide.", "That check is of clean faces. Among spectators only two values were checked, water's binding among O on Ru and CO's barrier to burning among O on Rh (with 0.44 of a layer, against the measured 0.5), and the mean absolute error was 0.18 eV (20% of the mean size) in rev-vdW-DF2, 0.33 (37%) in r²SCAN+rVV10, 0.18 (21%) in optB88-vdW and 0.27 (30%) in RPBE. These are too few for a pass.", "A lower arrangement may exist. A fragment that is no step's reactant has seldom had such a start.", "Of 161 random states and tops on covered faces, a search twice as long from another seed found one lower by over 0.1 eV for 29 (18%), by 1.12 eV at most, and only a higher one for 25. It found one for 1 of the 2 that had none.", "In 14 random cases with no spin in the narrower cells, VASP's r²SCAN+rVV10 gave the saddles' heights over their two ends within 0.008 eV of this program's on average (1.0% of their mean size), and 0.04 eV at worst."], "outcome": "The top is a saddle that was converged on DFT's forces, with a negative curvature along its mode. DFT relaxations from its two sides gave the structures before and after it. Those could stop at 0.05 eV/Å, so either may be a shelf and no true minimum.", "top_above_the_reactants_eV": {"covered": {"rev-vdW-DF2": 0.22, "r²SCAN+rVV10": 0.33, "optB88-vdW": 0.19, "RPBE": 0.23, "range": "0.14 eV, 58% of their mean size (0.14 eV without RPBE)"}, "clean": {"rev-vdW-DF2": 0.01, "r²SCAN+rVV10": 0.04, "optB88-vdW": -0.01, "RPBE": 0.0}}, "top_above_the_free_molecule_eV": {"covered": {"r²SCAN+rVV10": -0.88, "optB88-vdW": -0.89, "RPBE": 0.18, "signs": "differ, but only by RPBE's"}, "clean": {"rev-vdW-DF2": -2.56, "r²SCAN+rVV10": -2.49, "optB88-vdW": -2.58, "RPBE": -1.97}}, "top_above_the_products_eV": {"covered": {"rev-vdW-DF2": 1.5, "r²SCAN+rVV10": 1.68, "optB88-vdW": 1.49, "RPBE": 1.47, "range": "0.21 eV, 14% of their mean size (0.19 eV without RPBE)"}, "clean": {"rev-vdW-DF2": 2.7, "r²SCAN+rVV10": 2.94, "optB88-vdW": 2.7, "RPBE": 2.6}}, "reaction_energy_eV": {"covered": {"rev-vdW-DF2": -1.28, "r²SCAN+rVV10": -1.35, "optB88-vdW": -1.3, "RPBE": -1.24, "range": "0.11 eV, 9% of their mean size (0.07 eV without RPBE)", "signs": "agree"}, "clean": {"rev-vdW-DF2": -2.69, "r²SCAN+rVV10": -2.9, "optB88-vdW": -2.71, "RPBE": -2.59}}, "rise_of_the_top_from_the_clean_face_eV": {"rev-vdW-DF2": 1.7, "r²SCAN+rVV10": 1.61, "optB88-vdW": 1.69, "RPBE": 2.15, "range": "0.54 eV, 30% of their mean size (0.09 eV without RPBE)", "signs": "agree"}, "rates": {"about": "By transition-state theory, at kT/h over the highest in free energy of the top and the two sides, with no tunnelling, diffusion or count of equivalent paths. Where two fragments meet, a constant is per site, and is to be multiplied by both coverages. The adsorbate's atoms vibrate harmonically on a rigid slab, with imaginary modes and those under 50 cm⁻¹ raised to that, which understates the entropy of what is loosely bound. They leave out the layer's own vibrations and the entropy of its arrangements.", "°C": [200, 300, 400], "forward": {"rev-vdW-DF2_zero_point_change_to_the_top_eV": -0.03, "rev-vdW-DF2_prefactor_over_the_top_at_300_°C_per_s": "7.5e+12", "log10_rate_constant_per_s": {"rev-vdW-DF2": [10.8, 11.2, 11.5], "r²SCAN+rVV10": [9.6, 10.2, 10.7], "optB88-vdW": [11.2, 11.5, 11.7], "RPBE": [10.7, 11.1, 11.4], "range": [1.6, 1.3, 1.0], "range_without_RPBE": [1.6, 1.3, 1.0]}}, "backward": {"rev-vdW-DF2_zero_point_change_to_the_top_eV": -0.03, "rev-vdW-DF2_prefactor_over_the_top_at_300_°C_per_s": "6.5e+12", "log10_rate_constant_per_s": {"rev-vdW-DF2": [-2.9, -0.1, 1.9], "r²SCAN+rVV10": [-4.8, -1.6, 0.5], "optB88-vdW": [-2.7, 0.1, 2.0], "RPBE": [-2.5, 0.2, 2.1], "range": [2.3, 1.8, 1.6], "range_without_RPBE": [2.1, 1.7, 1.5]}}, "from_the_gas": {"about": "Of an ideal gas that is trapped at every collision, and then either leaves or takes this step, on 15 sites a nm². It assumes a free way to where the path begins, which may be a ready hole in the layer, so the real chance may be orders of magnitude lower.", "collisions_per_site_and_s_at_10_Pa": [14000.0, 13000.0, 12000.0], "log10_chance_per_collision_if_the_way_in_is_free": {"rev-vdW-DF2": [0.0, 0.0, 0.0], "r²SCAN+rVV10": [0.0, 0.0, 0.0], "optB88-vdW": [0.0, 0.0, 0.0], "RPBE": [-6.1, -5.7, -5.3], "range": [6.1, 5.7, 5.3], "range_without_RPBE": [0.0, 0.0, 0.0]}}}, "in_rev-vdW-DF2": {"apart": {"O2*": "O to 1 Ir (×2)", "O*": "O to 2 Ir"}, "along_the_path": {"before": {"eV_against_the_top_on_the_structures_mesh": -0.22, "parting_O1–O2_Å": 1.4, "bonded": "O to 1 Ir (×2)"}, "top": {"eV_against_the_top_on_the_structures_mesh": 0.0, "parting_O1–O2_Å": 1.76, "bonded": "O to 1 Ir (×2)"}, "after": {"eV_against_the_top_on_the_structures_mesh": -0.3, "parting_O1–O2_Å": 2.75, "bonded": "O to 1 Ir (×2)"}}, "at_the_top": {"bonds_to_the_slab_Å": {"O1–Ir(s)": [1.85], "O2–Ir(s)": [1.85]}, "bader_charge_e": -0.84, "bader_charges_e": {"O1": -0.41, "O2": -0.42}, "work_function_eV": {"the_layer_alone": 6.91, "with_it": 7.05}, "wavenumbers_cm-1": "350i 160 228 301 594 637", "to_the_nearest_spectators_Å": ["O1–O(l) 3.14", "O1–O(l) 3.16", "O2–O(l) 3.19"], "structure_Å": "O1 0.00 0.00 0.92; O2 1.39 -1.08 0.92; Ir(s) -0.02 0.72 -0.79; Ir(s) 2.08 -0.92 -0.79; O(l) 1.53 2.71 1.31; O(l) -2.30 -2.15 1.21; O(l) 3.71 1.06 1.36"}}, "doubts": ["The barrier to getting through the layer from the gas has no estimate here, and may be what limits this step.", "Some of these results are doubtful; see the notes after them."], "notes_on_the_results": {"doubts": ["On PET-MAD 7 of 40 starts of O2* on the clean face broke up, so it may split as it lands. Its state is only the lowest that stayed whole."]}, "run_times": ["a search for a fragment's layers with the learned potential PET-MAD (94 atoms): 4,144 s on 16 vCPUs (AMD EPYC).", "anneals by molecular dynamics, and relaxations with a learned potential, and not DFT (82 atoms): 104 s on one shared H100.", "relaxations with a learned potential, and not DFT (82 atoms): 1 s on one shared H100.", "rev-vdW-DF2 relaxation of a slab in our DFT code, 5 runs (82 atoms): 70 to 147 s each on 16 vCPUs (AMD EPYC, Intel Xeon).", "rev-vdW-DF2 single point on a slab in our DFT code, with a search for lower electronic states, 4 runs (82 to 84 atoms): 42 to 454 s each on 16 vCPUs (AMD EPYC, Intel Xeon).", "a search for a fragment's poses with the learned potential PET-MAD (74 atoms): 210 s on 16 vCPUs (AMD EPYC).", "a search for a step's saddles with the learned potential PET-MAD, 2 runs (74 to 84 atoms): 1,000 to 1,346 s each on 16 vCPUs (AMD EPYC, Intel Xeon).", "a search for a fragment's poses among spectators with the learned potential PET-MAD (84 atoms): 385 s on 16 vCPUs (Intel Xeon).", "rev-vdW-DF2 search for a saddle and its ends in our DFT code, with the learned potential PET-MAD choosing the steps (84 atoms): 1,952 s on 16 vCPUs (Intel Xeon).", "r²SCAN+rVV10 single point on a slab in our DFT code, with a search for lower electronic states, 2 runs (82 to 84 atoms): 210 to 332 s each on 16 vCPUs (AMD EPYC, Intel Xeon).", "optB88-vdW single point on a slab in our DFT code, with a search for lower electronic states, 2 runs (82 to 84 atoms): 44 to 74 s each on 16 vCPUs (AMD EPYC).", "RPBE single point on a slab in our DFT code, with a search for lower electronic states, 2 runs (82 to 84 atoms): 42 to 50 s each on 16 vCPUs (AMD EPYC).", "rev-vdW-DF2 force constants of an adsorbate by finite differences in our DFT code (84 atoms): 357 s on 16 vCPUs (Intel Xeon)."]}